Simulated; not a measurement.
{"formula": "PdAl5", "space_group": "I4/mcm", "property": "optical response and colour of a metal", "method": {"name": "r²SCAN", "program": "dft", "known_error": "In our tests on 21 metals, its reflectance near 633 nm missed the measured one by 4 percentage points in the median, but by 19 to 28 in copper, TiN and AuAl₂, and in an earlier test by 38 in VN."}, "notes": ["The spectrum is that of independent particles, without local fields or spin–orbit coupling. The free electrons' damping isn't calculated, but taken as 0.1 eV. The transitions between bands are smeared by 0.1 eV, and their lifetimes, which would smooth peaks and dips, are left out.", "A reflectance is a flat surface's at normal incidence, and the colour is that of its mirror reflection in daylight. They and ε are means over polarisations. The film is free-standing and has that mean ε, and the sunlight is AM1.5G. The sphere is far smaller than the wavelength, and a value for a range is a mean over photon energy.", "The lowest plasmon is taken as the first energy at which ε₁ rises through zero with an ε₂ under 2, or under 5 if that zero is sharp. The strongest peak of energy loss can lie far higher. Over 8 eV ε₁ often grazes zero, so the plasmon can be many eV wide, and another zero could have counted. Its energy hasn't been tested against measurement."], "structure": {"cell": {"a": 6.351, "c": 9.989}, "sites": [["Pd", "4a", 0, 0, 0.25], ["Al", "4c", 0, 0, 0], ["Al", "16l", 0.1496, 0.6496, 0.1414]], "relaxed_in": "r²SCAN", "starting_structure": "a guess, made by putting other elements into a known structure and scaling its cell"}, "values": {"unscreened_plasma_energy_of_free_electrons_eV": 4.49, "least_unscreened_plasma_energy_over_polarisations_eV": 3.58, "polarisation_of_plasmon_and_onset": "along c", "lowest_plasmon_eV": 16.46, "interband_onset_eV": null, "reflectance_percent": {"450 nm": 68, "550 nm": 67, "633 nm": 64, "650 nm": 65}, "permittivity_at_633_nm": {"ε1": -3.1, "ε2": 35}, "interband_ε2": {"0.5 eV": 75, "0.75 eV": 68, "1 eV": 51, "1.25 eV": 42, "1.5 eV": 37, "2 eV": 34, "3 eV": 22, "5 eV": 4.7}, "plasmonic_quality_−ε1/ε2_at_633_nm": 0.09, "colour_CIELAB": {"L*": 85, "a*": -1, "b*": -2, "C*": 2}, "sunlight_absorbed_by_an_opaque_piece_percent": 33, "daylight_through_a_10_nm_film_percent": 11, "width_of_hyperbolic_range_eV": 0.0, "absorption_of_a_small_sphere_in_water_um2_per_um3": {"400 to 700 nm": 7.9, "700 to 1350 nm": 3.4}, "mean_interband_ε2_from_800_to_2500_nm": 54}, "ground_state": {"method": "r²SCAN", "program": "dft", "energy_above_hull_meV_per_atom": 30, "magnetic_order": "none"}, "notes_on_the_results": {"notes": ["The free electrons' plasma energy is 4.49 eV (3.6 across c and 5.9 along c). The plasmon is given for light polarised along c, where the crystal conducts best. With the transitions between bands, the lowest plasmon lies at 16.46 eV, where that polarisation's ε₁ rises through zero and ε₂, with the free electrons' part, is 0.37.", "For light polarised along c, the ε₂ of the transitions between bands is already over 1 at 0.3 eV, the lowest energy that is looked at, so no onset is given. A clear window, in which it stays under 1 just above the plasmon, is looked for only where the plasmon lies under 5 eV.", "At 633 nm, by axis, ε is 6.2 + 34i across c and −22 + 37i along c. Depending on the polarisation, it reflects 59% across c and 74% along c, a contrast of 15 points.", "The absorption of a small sphere of it in water has no strong, clear peak between 0.5 and 5 eV, but rises to 74 μm² per μm³ by 5 eV. The sphere's plasmon needs ε₁ near −3.5 and a small ε₂.", "From 1.22 eV to 2.32 eV, ε₁ is negative for one polarisation and positive for another, and that is the widest of several such stretches. But to count as hyperbolic it has to be larger in size than ε₂ in both, and no such range is 0.05 eV wide. Within that stretch it comes nearest at 1.62 eV, where ε is 9.7 + 32i across c and −14 + 47i along c."]}, "run_times": {"this_property": ["r²SCAN single point with independent-particle optics (12 atoms, 7×7×7 k-mesh, 105 bands, k·p interpolation between the k-points): 67 s on 4 vCPUs (AMD EPYC)."]}}